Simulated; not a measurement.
{"formula": "C16H18Br2N2Zn", "space_group": "P2_1/m", "property": "refractive index and optical absorption", "method": {"name": "r²SCAN+rVV10 by independent particles, moved to HSE06's gap, without excitons, local fields, phonons or spin–orbit coupling", "program": "dft", "known_error": "In our tests on three crystals of molecules or rare-gas atoms the refractive index was 6 to 9% too high, partly because their relaxed cells are denser than the measured ones."}, "notes": ["Local fields, which are strong in a molecule or a molecular ion, would lower the index most along its bonds, and can halve the birefringence.", "The onsets rest on HSE06's gap, which is too narrow in such crystals, and leave out excitons, which lower a real edge and so take back much of that error, or reverse it. In our two tests, that gap lay 0.3 and 0.4 eV above the measured edge of absorption."], "caution": "The crystal's structure or ground state is in some doubt; see the notes after the results.", "values": {"refractive_index_at_long_wavelengths": 1.84, "electronic_permittivity": 3.38, "refractive_index_at_589_nm": 1.96, "refractive_index_at_589_nm_by_polarisation": {"along b": 1.64, "at 27° from a": 1.87, "at 20° from c": 2.31}, "birefringence_at_long_wavelengths": 0.461, "birefringence_at_589_nm": 0.673, "abbe_number": null, "onset_of_direct_absorption_at_1_per_μm_eV": 3.07, "onset_above_band_gap_eV": 0.38, "onset_of_direct_absorption_at_10_per_μm_eV": 3.18, "direct_absorption_at_589_nm_per_μm": 0, "efficiency_of_an_ideal_solar_cell_0.5_μm_thick_by_direct_absorption_percent": 4.6}, "structure": {"cell": {"a": 9.177, "b": 7.455, "c": 12.313, "beta": 97.32}, "sites": [["N", "2e", 0.0206, 0.25, 0.0797], ["N", "2e", 0.2099, 0.25, 0.9326], ["H", "2e", 0.011, 0.25, 0.4439], ["H", "2e", 0.0842, 0.25, 0.6232], ["H", "2e", 0.1368, 0.25, 0.2812], ["H", "2e", 0.3521, 0.25, 0.6962], ["H", "2e", 0.4233, 0.25, 0.8973], ["H", "2e", 0.506, 0.25, 0.5153], ["H", "2e", 0.5946, 0.25, 0.2405], ["H", "2e", 0.7183, 0.25, 0.078], ["H", "2e", 0.8477, 0.25, 0.9501], ["H", "2e", 0.8983, 0.25, 0.7564], ["H", "4f", 0.1133, 0.5748, 0.4516], ["H", "4f", 0.2683, 0.0397, 0.5179], ["H", "4f", 0.2812, 0.5804, 0.3956], ["H", "4f", 0.4903, 0.6316, 0.6089], ["Zn", "2e", 0.2476, 0.25, 0.0983], ["C", "2e", 0.0176, 0.25, 0.2725], ["C", "2e", 0.0154, 0.25, 0.7835], ["C", "2e", 0.065, 0.25, 0.895], ["C", "2e", 0.1192, 0.25, 0.7105], ["C", "2e", 0.2675, 0.25, 0.75], ["C", "2e", 0.3087, 0.25, 0.8627], ["C", "2e", 0.5513, 0.25, 0.4374], ["C", "2e", 0.7189, 0.25, 0.4605], ["C", "2e", 0.7134, 0.25, 0.2511], ["C", "2e", 0.7841, 0.25, 0.1578], ["C", "2e", 0.7921, 0.25, 0.3562], ["C", "2e", 0.9377, 0.25, 0.1678], ["C", "2e", 0.9455, 0.25, 0.3643], ["C", "2e", 0.9651, 0.25, 0.978], ["C", "4f", 0.2325, 0.5817, 0.4722], ["Br", "4f", 0.3547, 0.5148, 0.17]], "relaxed_in": "r²SCAN+rVV10", "starting_structure": "a measured one from the Crystallography Open Database"}, "ground_state": {"method": "r²SCAN+rVV10", "program": "dft", "energy_above_hull_meV_per_atom": 152, "magnetic_order": "none"}, "notes_on_the_results": {"notes": ["Every transition is moved up by 0.74 eV, which makes the least direct gap 2.70 eV, as in HSE06. That is also its band gap, to within 0.02 eV.", "The transition across r²SCAN+rVV10's least direct gap, at Γ, is forbidden or nearly so: its Kane energy 2|p|²/m is under 0.01 eV. The first transition at that point whose mean Kane energy is 1 eV or more lies 0.61 eV higher.", "Direct absorption that is under 1 per μm, but can still matter in a thick piece, begins at the least direct gap of 2.70 eV.", "Some polarisation reaches 1 per μm at 3.06 eV, and at 3.23 eV all of them do, a spread of 0.17 eV. The first polarisation lies at 19° from c and the last along b, 90° apart.", "Up to 10 eV, the mean ε₂, smoothed by 0.1 eV, has peaks of 7.5 at 3.3 eV, 0.70 at 4.0 eV, 1.2 at 4.5 eV and 2.5 at 6.7 eV.", "The mean index rises by 0.1465 from 656 to 486 nm, for an Abbe number of 6.5, which doesn't count, since the crystal absorbs at or near those wavelengths.", "Sunlight (AM1.5G) offers 4.1 mA/cm² above the band gap of 2.69 eV, of which a film 500 nm thick on a mirror, with no reflection at its front, absorbs 2.1. With only the radiative loss of a perfect absorber with that gap, a film's efficiency would be 4.6%.", "The remaining notes are on the crystal's structure and ground state.", "In our tests on crystals of molecules, so narrow a gap in r²SCAN+rVV10 was typically 25 to 40% narrower than HSE06's, which may itself be too narrow."]}, "run_times": {"this_property": ["HSE06 single point with band energies (78 atoms, 12 k-points, bands at 6 k-points): 41 s on 32 vCPUs (Intel Xeon).", "r²SCAN+rVV10 single point with independent-particle optics (78 atoms, 24 k-points, 12-point k-mesh for the optics, 314 bands, k·p interpolation between the k-points): 76 s on 16 vCPUs (Intel Xeon).", "r²SCAN+rVV10 single point with independent-particle optics (78 atoms, 24 k-points, 1 k-point for the optics, 103 empty bands): 52 s on 16 vCPUs (Intel Xeon).", "Together these used 56 vCPU-minutes."]}}